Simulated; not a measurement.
{"formula": "Au2Be", "space_group": "I4/mmm", "property": "Seebeck coefficient against doping and temperature", "of": {"carriers": "holes"}, "method": {"name": "Boltzmann equation at a constant relaxation time, on r²SCAN's bands with spin–orbit coupling", "program": "The DFT code and BoltzTraP2 26.3.1", "known_error": "In our tests on six undoped semimetals at 300 K, it had the wrong sign in four, and missed the measured coefficients by 9 to 177 μV/K. In later tests with the DFT code on ScAs and WSi₂, whose bands overlap by over 1 eV, it had the right signs, and missed their small coefficients by up to 7 μV/K. Our only test on a doped crystal whose bands overlap by over 0.1 eV in r²SCAN was Cu₃SbSe₄, which is really a semiconductor, and there it missed measured coefficients by up to 340 μV/K."}, "notes": ["Each mass is that of one parabolic band with as many holes and the same conductivity or Seebeck coefficient. Those are of the holes alone, and count the undoped crystal's own among them. The Seebeck mass is null where no such band was found.", "The values without an axis are for grains of all orientations side by side.", "While one sign of carrier conducts, the coefficient depends on how the relaxation time changes with energy, and not on its length. The second set of values has scattering in proportion to the density of states, which in doped crystals missed measurements by more, nearly always falling short, and sometimes had the wrong sign. Among undoped semimetals it had the measured sign in CoSi, NbP, NbAs, TaAs and ScAs, but on r²SCAN's bands not in Fe₂VAl.", "Doping only moves the Fermi level in the static crystal's bands, which is crude at 10²¹ per cm³. Phonon drag and polarons are left out, and whether the crystal can be so doped or so heated isn't calculated."], "caution": "Some of these results are doubtful; see the notes after them.", "structure": {"cell": {"a": 2.899, "c": 10.239}, "sites": [["Au", "4e", 0, 0, 0.3582], ["Be", "2a", 0, 0, 0]], "relaxed_in": "r²SCAN", "starting_structure": "a calculated one from the Materials Project"}, "values": {"seebeck_coefficient_microvolt_per_K": null}, "ground_state": {"method": "r²SCAN", "program": "dft", "energy_above_hull_meV_per_atom": 0, "magnetic_order": "none"}, "notes_on_the_results": {"notes": ["The interpolation puts a band edge 41 meV beyond every calculated level, which is more than our check allows. So the figures are only a guide, and aren't counted as this crystal's values.", "The undoped crystal's own electrons and holes change the coefficient by 10 μV/K or more up to 10²¹ per cm³ at 300 K, up to 10²¹ at 600 K and up to 10²¹ at 900 K, and the second set's often at heavier doping and lower temperature too. Those values, of which some even have their sign reversed, hang on the overlap, and on giving electrons and holes the same relaxation time. r²SCAN can close a real gap.", "The bands have an overlap of 4.02 eV, against an overlap of 3.95 eV without spin–orbit coupling. A narrow gap or an overlap can change much with the method, and these results with it.", "Within 0.3 eV of their top, the valence bands have maxima at a point near k = (0.39, 0.39, 0) (4 valleys). Here k is in the reciprocal axes of the conventional cell. Valleys with a barrier of under 15 meV between them count as one.", "BoltzTraP2 interpolated the bands from 633 k-points that symmetry leaves distinct, and misses further points in and around the overlap by about 8 meV.", "If the real crystal has a gap, even HSE06 may leave it too narrow or closed, since the structure was relaxed without one, which can move the bonds that set it.", "The undoped values hang on the overlap, and the coefficient above all on the assumption that electrons and holes have the same relaxation time.", "No doping that was calculated gives the coefficient the carriers' own sign, so they have no power factor.", "The remaining notes are on the crystal's structure and ground state.", "Learned potentials relaxed some other structures of this formula and put them higher, and DFT didn't calculate them, so one may still be lower."]}, "run_times": {"this_property": ["r²SCAN+SOC single point with band energies, 2 runs (3 atoms, 1,125 k-points): 18 s (bands at 15 k-points) and 21 s (bands at 100 k-points) on 4 vCPUs (Intel Xeon).", "r²SCAN+SOC single point with band energies, 2 runs (3 atoms, 1,125 k-points): 10 s (bands at 259 k-points) and 15 s (bands at 299 k-points) on 16 vCPUs (Intel Xeon).", "BoltzTraP2, band interpolation and Boltzmann transport (3 atoms, 7 bands, 633 irreducible k-points): 61 s on 4 vCPUs (AMD EPYC).", "BoltzTraP2, band interpolation and search for valleys (3 atoms, 7 bands, 633 irreducible k-points): 51 s on 4 vCPUs (AMD EPYC).", "Together these used 17 vCPU-minutes."]}}